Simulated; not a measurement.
{"formula": "AgBSe2", "space_group": "C2/m", "property": "large polarons", "method": {"name": "r²SCAN+rVV10, by Fröhlich's model and Feynman's solution of it, from the band masses, the Born charges and the vibrations at Γ, with the response to a field in r²SCAN", "program": "dft", "known_error": "In our tests on six simple semiconductors and halides, the electrons' coupling lay within 20% of the value that follows from measurements in five (listed by Devreese, arXiv:cond-mat/0004497) and was half of it in CuCl (whose measured phonon we took from memory), and holes, edges of d or f bands and compounds of Pb, Bi or Po weren't tested."}, "notes": ["Spin–orbit coupling is left out. Where an edge is made of the levels of Se, other than s levels, it can change that carrier's mass severalfold, and the other values change with the mass.", "Masses are in electron masses, at the polar phonons' energy from each band edge, and α is the Fröhlich coupling. The model leaves out short-range forces, which can trap a carrier whatever its α.", "Here k is in the reciprocal vectors of the cell that is given.", "The remaining notes are on the crystal's structure and ground state.", "r²SCAN+rVV10 puts Cu's and Ag's filled d levels too high, so such a compound's gap is typically 0.6 to 1.1 eV too narrow, and can close."], "caution": "Some of these results are doubtful; see the notes after them.", "structure": {"cell": {"a": 11.867, "b": 8.044, "c": 4.133, "beta": 102.74}, "sites": [["Ag", "4e", 0.25, 0.25, 0], ["B", "4i", 0.0965, 0, 0.4394], ["Se", "4h", 0, 0.1937, 0.5], ["Se", "4i", 0.2532, 0, 0.3834]], "relaxed_in": "r²SCAN+rVV10", "starting_structure": "a calculated one from the Alexandria database"}, "values": {"electron_frohlich_coupling": null, "electron_polaron_binding_meV": null, "electron_polaron_mass_m_e": null, "hole_frohlich_coupling": null, "hole_polaron_binding_meV": null, "hole_polaron_mass_m_e": null, "mean_longitudinal_polar_phonon_meV": null}, "ground_state": {"method": "r²SCAN+rVV10", "program": "dft", "energy_above_hull_meV_per_atom": 124, "magnetic_order": "none"}, "notes_on_the_results": {"notes": ["A polar vibration is so soft that the coupling depends on small errors in the forces. The lowest polar one lies at 24 cm⁻¹, and its kinetic energy is 88% Ag and 11% Se. Adding (2.5 meV)² to the square of each vibration's energy changes the coupling by more than our limit of 8%.", "ε∞ is 5.63 and ε₀ is 10.7, and 1/ε∞ − 1/ε₀, as a mean over directions, is 0.0834. The longitudinal polar modes that screen most lie between 4 and 27 meV. One mean stands for them only roughly. Of all this, only ε∞ counts as a value.", "Electrons, at Γ: the conductivity mass is 0.37, and α uses ⟨√m⟩² = 0.42. Summed over the polar modes, α is 2.53, and with a mean phonon of 8 meV the length √(ħ/2mω) is 33.2 Å. The polaron is bound by 21.6 meV, and its mass is 0.66. With the band's anisotropy, the coupling is taken to add to the polaron's mass as α = 2.86 would in a round band. By direction and band, the masses run from about 0.23 to 1.5 or more, so one mass stands for them only roughly. None of these numbers for the electrons counts as a value, since they rest on that soft vibration.", "Holes, at the zone-boundary point k = (1, 0, −0.5): the conductivity mass is 0.66, and α uses ⟨√m⟩² = 0.72. Summed over the polar modes, α is 3.15, and with a mean phonon of 9 meV the length √(ħ/2mω) is 24.9 Å. The polaron is bound by 28.1 meV, and its mass is 1.5. With the band's anisotropy, the coupling is taken to add to the polaron's mass as α = 3.63 would in a round band. By direction and band, the masses run from about 0.43 to 1.8 or more, so one mass stands for them only roughly. None of these numbers for the holes counts as a value, since they rest on that soft vibration.", "With so narrow a calculated gap, ε∞ and a light band's mass can be far off, and the polarons' values with them.", "The remaining notes are on the crystal's structure and ground state.", "The crystal's relaxation began in space group P1 with 8 atoms in the primitive cell, and ended within 0.03 Å of the higher symmetry of space group C2/m.", "Another structure of this formula, one built by analogy with a form of CuBSe₂, in space group I-42d, lies 78 meV per atom below the crystal."]}, "run_times": {"this_property": ["r²SCAN+rVV10 finite-difference Γ-point phonons with their ground state, 2 runs (8 atoms): 4.4 min (128 k-points) and 19 min (504 k-points) on 16 vCPUs (Intel Xeon).", "r²SCAN DFPT permittivity and Born charges with their ground state (8 atoms, 128 k-points, further k-points of its own for the field's response): 71 s on 16 vCPUs (Intel Xeon).", "r²SCAN+rVV10 single point with band energies, 2 runs (8 atoms, 54 k-points, bands at 189 k-points): 13 to 20 s each on 16 vCPUs (Intel Xeon).", "Together these used 6.7 vCPU-hours."]}}